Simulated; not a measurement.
{"material": "amorphous Ti₇₁Pb₂₀Nb₉ oxide", "nominal_atomic_percent": {"Nb": 3.16, "O": 64.85, "Pb": 7.03, "Ti": 24.96}, "how_its_cells_were_made": "The learned potential PET-MAD-S 1.6 cooled 6 melts of about 100 atoms (starting temperature 2900 to 3400 K) at 64 to 75 K/ps, with its pressure corrected to DFT's, to 45% of their starting temperature, and then to 300 K in a few ps. VASP, in r²SCAN+rVV10 without spin, then relaxed each glass's atoms and volume at 0 K. Springs kept the hot anions from pairing. So fast a quench leaves more disorder than a real glass has, and the composition may really crystallise or unmix.", "cell": "Number 6 of 6. One cell's values scatter about the glass's.", "atoms_in_the_cell": {"Nb": 4, "O": 67, "Pb": 7, "Ti": 25}, "structure": {"method": "A learned potential's quench, last relaxed in r²SCAN+rVV10 by our DFT code.", "cubic_cell_side_angstrom": 10.929, "positions_angstrom": {"Nb": [[4.99, 0.87, 0.96], [1.41, 8.9, 3.04], [0.14, 3.8, 6.1], [1.17, 3.41, 1.25]], "O": [[9.82, 9.12, 9.59], [10.08, 4.44, 7.7], [7.6, 1.44, 3.21], [2.77, 2.65, 7.7], [4.82, 0.14, 2.8], [4.8, 6.11, 0.22], [1.82, 2.17, 2.47], [1.75, 3.61, 10.28], [3.25, 1.07, 10.88], [0.86, 10.59, 6.63], [10.83, 2.17, 7.29], [1.54, 0.81, 9.04], [9.94, 6.41, 0.12], [6.03, 1.45, 10.25], [9.93, 4.13, 4.69], [1.41, 2.49, 5.44], [5.73, 3.16, 4.85], [5.93, 10.82, 5.15], [3.1, 5.76, 8.59], [1.55, 6.77, 3.76], [5.25, 6.7, 6.55], [4.09, 9.1, 6.65], [4.34, 9.86, 0.31], [0.67, 8.04, 1.54], [3.27, 7.8, 1.94], [7.8, 7.2, 6.37], [3.21, 0.41, 6.06], [6.72, 4.18, 10.45], [2.83, 4.63, 1.44], [0.26, 6.68, 8.71], [4.25, 3.48, 9.72], [4.92, 2.51, 1.73], [2.04, 10.54, 2.27], [6.19, 9.54, 7.89], [9.34, 6.67, 3.12], [5.75, 1.63, 7.28], [7.77, 9.35, 3.62], [0.64, 8.77, 4.94], [1.43, 5.15, 6.1], [7.83, 2.74, 8.34], [0.05, 10.49, 0.51], [2.1, 6.55, 10.65], [7.64, 4.76, 5.96], [5.9, 4.18, 7.61], [9.75, 3.85, 10.14], [3.79, 8.35, 9.32], [7.59, 6.17, 1.2], [0.17, 4.75, 1.99], [1.96, 7.78, 6.9], [7.06, 6.57, 3.89], [8.11, 6.02, 8.98], [8.56, 3.87, 2.44], [6.39, 8.06, 10.61], [9.67, 1.01, 9.45], [10.75, 2.06, 1.01], [5.8, 6.56, 8.8], [10.16, 6.62, 5.77], [6.75, 10.91, 1.3], [5.89, 8.2, 2.15], [10.71, 10.05, 3.07], [4.0, 0.07, 8.54], [8.35, 2.16, 5.63], [2.94, 9.17, 4.32], [8.75, 8.65, 1.17], [4.13, 5.79, 3.68], [10.31, 1.47, 3.66], [1.5, 9.19, 9.47]], "Pb": [[3.79, 4.69, 6.6], [5.09, 7.94, 4.53], [5.91, 4.47, 2.77], [9.76, 10.33, 5.16], [7.47, 10.0, 9.96], [3.73, 1.77, 4.06], [8.32, 2.19, 0.71]], "Ti": [[8.48, 6.13, 5.07], [0.91, 6.94, 5.56], [2.79, 2.3, 9.48], [9.86, 5.56, 9.29], [3.28, 5.21, 10.37], [6.65, 10.83, 3.27], [2.33, 9.5, 6.0], [0.02, 10.62, 9.67], [2.82, 6.16, 2.56], [0.48, 0.63, 2.16], [3.09, 10.27, 9.79], [6.85, 5.94, 7.33], [10.24, 8.3, 0.32], [9.57, 2.7, 8.65], [1.66, 1.33, 6.9], [7.68, 7.82, 2.53], [4.81, 8.11, 0.68], [9.34, 5.49, 1.79], [6.06, 3.01, 9.23], [6.68, 6.1, 10.43], [5.03, 8.12, 7.98], [6.76, 2.9, 6.28], [1.93, 7.33, 8.95], [8.94, 2.56, 3.94], [5.14, 10.86, 6.79]]}}, "density": {"method": "The volume that VASP's r²SCAN+rVV10 gave after the learned potential's quench.", "known_error": "It was 4% from the measured density (root mean square) in 45 oxide glasses and dense films.", "g_per_cm3": 5.2}, "thermal_conductivity": {"method": "Calculated by the harmonic theory of Allen and Feldman, in r²SCAN+rVV10 without spin, by our plane-wave PAW DFT code. That relaxed the cell's atoms again at its volume, to 0.003 eV/Å, and found its force constants by perturbation theory, at 500 eV and Γ. They were interpolated to 4×4×4 wavevectors, with the long-ranged forces of the Born charges. A mode's diffusivity sums its couplings to the others by the heat flux, and we gave that sum's delta function a Gaussian's standard deviation of 1.1 meV, which is four spacings of the lower half of the modes. The modes have Bose–Einstein statistics, and the structure is frozen at every temperature. Anharmonicity, the long free paths of sound waves, any electrons' heat and a film's interfaces are left out.", "known_error": "It usually reads low, and it failed its check on films. For about 55 bulk oxide glasses at room temperature, it gave a median 0.8 of the measured value, and 0.65 to 1.1 for eight in ten. About a quarter of those were measured as diffusivities, which we multiplied by our own heat capacities. For 19 oxide and nitride films the median was 0.8 too, but that range was 0.5 to 1.6, and it predicted the changes between one laboratory's films no better than assuming none. In–Zn and In–Ga–Zn oxides read 0.45 to 0.75, and no oxide of Hf or Zr could be checked. Other temperatures are nearly unchecked, and the cold values can be much lower still, as Si₃N₄'s was at 100 K.", "at_300_k_w_per_m_k": 0.92, "along_x_y_and_z_at_300_k_w_per_m_k": [0.865, 1.04, 0.859], "by_temperature_w_per_m_k": {"100 K": 0.423, "150 K": 0.612, "200 K": 0.751, "250 K": 0.849, "300 K": 0.92, "400 K": 1.01, "500 K": 1.06, "600 K": 1.09}}, "dielectric_response": {"method": "Perturbation theory in r²SCAN+rVV10 by our DFT code, on a shifted 2×2×2 mesh, with the ions' part from the harmonic modes at Γ. One soft mode can dominate that part in a cell.", "known_error": "These weren't themselves checked against measurements. In 356 oxide cells both constants were a median 2% above those of a method in VASP, whose static constant erred by about 25% against measured oxides. That one was 1.6 to 1.8 times too high for five of nine films with much La or Zr, and only 0.4 to 0.6 of the four highest measured constants, those of Nb₂O₅, SrTa₂O₆, LaLuO₃ and a bismuth borate.", "electronic_dielectric_constant": 5.39, "static_dielectric_constant": 31.7, "mean_born_charges_e": {"Nb": 5.94, "O": -2.64, "Pb": 3.44, "Ti": 5.17}}, "run_times": ["r²SCAN+rVV10 relaxation, perturbation theory with a field and Allen–Feldman sums in our DFT code (103 atoms): 730 s on 16 vCPUs (AMD EPYC)."]}